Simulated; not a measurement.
{"formula": "La2Rh2In", "space_group": "Immm", "property": "plasma frequency and Fermi velocity", "method": {"name": "r²SCAN", "program": "The DFT code and BoltzTraP2 26.3.1", "known_error": "In our tests on 28 metals, its plasma frequencies missed the measured ones by 13% in the median and were mostly too high, most of all in the magnets Fe and FeSn, at 1.7 and 2.6 times the measured."}, "notes": ["BoltzTraP2 interpolated the bands from 1976 irreducible k-points. The sums over the Fermi surface are at 300 K, without spin–orbit coupling. The plasma frequency is Drude's, unscreened. All electrons are taken to have one mean free path λ, which isn't calculated. Correlations that make electrons heavier are left out."], "caution": "The crystal's structure or ground state is in some doubt; see the notes after the results.", "structure": {"cell": {"a": 4.55, "b": 6.033, "c": 8.572}, "sites": [["La", "4i", 0, 0, 0.2971], ["Rh", "4g", 0, 0.2619, 0], ["In", "2b", 0, 0.5, 0.5]], "relaxed_in": "r²SCAN", "starting_structure": "a calculated one from the Alexandria database"}, "values": {"plasma_frequency_eV": 3.55, "rms_fermi_velocity_1e5_m_per_s": 4.06, "resistivity_times_mean_free_path_1e-16_ohm_m2": 17.1, "lowest_plasma_frequency_eV": 2.98, "highest_plasma_frequency_eV": 4.29, "resistivity_times_mean_free_path_along_best_axis_1e-16_ohm_m2": 12.3, "resistivity_times_mean_free_path_along_worst_axis_1e-16_ohm_m2": 22.2}, "ground_state": {"method": "r²SCAN", "program": "dft", "energy_above_hull_meV_per_atom": 49, "magnetic_order": "none"}, "notes_on_the_results": {"notes": ["The plasma frequency is 4.29 eV along a, 3.24 along b and 2.98 along c, with a root mean square of 3.55. On their own k-mesh, these sums have 0.69 states per eV and atom at the Fermi level.", "The resistivity times λ is 12.3 × 10⁻¹⁶ Ω m² along a, 20.3 along b and 22.2 along c, with a harmonic mean of 17.1.", "The remaining notes are on the crystal's structure and ground state.", "Another structure of this formula, one from the Materials Project in space group P4/mbm, lies 12 meV per atom below the crystal."]}, "run_times": {"this_property": ["r²SCAN single point with band energies, 2 runs (5 atoms, 576 k-points): 18 s (bands at 110 k-points) and 22 s (bands at 283 k-points) on 4 vCPUs (Intel Xeon).", "r²SCAN single point with band energies, 5 runs (5 atoms, 576 k-points): from 10 s (bands at 320 k-points) to 33 s (bands at 724 k-points) on 16 vCPUs (Intel Xeon), summing to 98 s.", "BoltzTraP2, band interpolation and Boltzmann transport, 4 runs (5 atoms, 5 bands): from 4 s (110 irreducible k-points) to 22 s (1,976 irreducible k-points) on 4 vCPUs (AMD EPYC), summing to 36 s.", "Together these used 31 vCPU-minutes."]}}